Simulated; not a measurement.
{"formula": "Mg2SnS4", "space_group": "Pnma", "property": "point defect", "of": {"defect": "Sn vacancy"}, "method": {"name": "HSE06 supercell at one k-point, with the atoms held where r²SCAN left them after a search in PBEsol, and corrected for its size", "program": "VASP 6.6.1, with our DFT code for the band gap and the permittivities, and pydefect 0.10.1 for the correction", "known_error": "This sort of defect wasn't checked systematically, but donors' levels deeper than 0.1 eV were 0.3 eV from measured ones on average, and anion vacancies' 0.5 eV; it binds localised holes less deeply than our study in r²SCAN, by up to 2 eV in the widest gaps."}, "notes": ["Charges from +2 to −4 were calculated, in a supercell of 56 atoms whose images lie 9.8 Å apart. There, at one mean-value k-point, away from Γ, VASP relaxed 53 defect structures with PBEsol, and then, with r²SCAN, the best at each charge that the defect held. A relaxation stops, often at its first step in the second functional, once it is predicted to gain under 4 meV more in the first or 8 meV in the second, and that gain is counted. One that runs out of steps may have up to 50 meV left. The size correction (after Kumagai and Oba) uses a static permittivity of 9.5 to 10.8 by axis.", "At a charge of −2 or above, the vacancy's holes can bond the anions around it in many ways. So further starting structures brought those anions together, or moved one towards the empty site. The most promising new structures, if any, were also relaxed in r²SCAN, and count where it finds them clearly lower. A still lower one isn't ruled out.", "The remaining notes are on the crystal's structure and ground state.", "The gap in r²SCAN is typically 20 to 30% too narrow, by our tests."], "caution": "Some of these results are doubtful; see the notes after them.", "values": {"host_band_gap_eV": 3.24, "stable_charges": null, "transition_levels": [{"charges": "+2/0", "above_valence_band_eV": 1.72, "below_conduction_band_eV": 1.52}, {"charges": "0/-2", "above_valence_band_eV": null, "below_conduction_band_eV": null}, {"charges": "-2/-4", "above_valence_band_eV": null, "below_conduction_band_eV": null}]}, "structure": {"cell": {"a": 13.011, "b": 7.541, "c": 6.242}, "sites": [["Mg", "4a", 0, 0, 0], ["Mg", "4c", 0.2306, 0.25, 0.4987], ["Sn", "4c", 0.41, 0.25, 0.9247], ["S", "4c", 0.0752, 0.25, 0.7511], ["S", "4c", 0.4078, 0.25, 0.3036], ["S", "8d", 0.1683, 0.5041, 0.2428]], "relaxed_in": "r²SCAN", "starting_structure": "a calculated one from the Materials Project"}, "ground_state": {"method": "r²SCAN", "program": "our DFT code", "energy_above_hull_meV_per_atom": 10, "magnetic_order": "none"}, "notes_on_the_results": {"notes": ["VASP then ran HSE06 on eight of the defect's structures and on the perfect cell, with the atoms held. Those are the states that were stable in r²SCAN or might become so, and the hybrid hasn't tested any other charge. The valence-band top is the perfect cell's highest level, moved by r²SCAN's step from its k-point to the true top, and the gap of 3.2 eV is HSE06's by our DFT code. These values leave out spin–orbit coupling, which hardly changes the ground state's gap.", "A hybrid can put a charge's structures and spins in another order than r²SCAN does, and tends to favour bonds between anions. So any other one that r²SCAN had relaxed was to be repeated too, if by r²SCAN's differences of energy it would come within 0.2 eV of being stable in HSE06, or within 0.8 eV where it has more such bonds than r²SCAN's choice. That added two runs, at a charge of +1 and −1, but none of them changes the stable states.", "The level (+2/0) lies 1.72 eV above the valence-band top and 1.52 eV below the conduction-band bottom. It takes more than one electron at once (negative U), and there the charge +1 lies 0.24 eV higher.", "At a charge of −4, its 4 nearest S (at first 2.37 to 2.41 Å away) move by up to 0.3 Å outwards and 0.1 Å inwards. At a charge of −2, one S atom nearby moves 1.1 Å towards the site, and then has 1 S at 2.14 Å and 1 Mg at 2.47 Å, while 2 other S atoms move 0.6 to 0.9 Å. At a charge of 0, one S atom nearby moves 2.9 Å, into the empty site, and then has 3 S at 2.16 to 2.58 Å. At a charge of +2, one S atom nearby moves 2.6 Å, into the empty site, and then has 3 S at 2.07 Å.", "At a charge of 0 and +2 it has in effect become S on Sn's site beside a vacancy of S. No barrier to that change was calculated, so a plain vacancy may persist, with other levels. Only the nearest neighbours are listed, so longer bonds may be left out.", "The study in r²SCAN has these doubts, which the hybrid hasn't tested. With the Fermi level at the conduction-band bottom, Mg on Sn's site and a distant vacancy of Mg together cost 2.7 eV less, so there this vacancy may turn into such a pair.", "HSE06 often makes so wide a gap too narrow, by a few tenths of an eV or, in the widest, by over 2 eV, so levels may lie further from one edge or both than is given, and one just inside the true gap may be missed.", "Separate calculations, on this crystal or similar ones, suggest that, at a charge of −3 or −4, the vacancy may have a lower structure than this search found, in which an atom of another element has left its own site for the empty one. So the values that this is estimated to change most aren't given, and others may be off by some tenths of an eV. The other values and notes are for the structures that were found, which may persist behind a barrier that wasn't calculated."]}, "run_times": {"this_property": ["Our DFT code, r²SCAN single point (28 atoms, 18 k-points): 11 s on 4 vCPUs (AMD EPYC).", "Our DFT code, HSE06 single point (28 atoms, 18 k-points): 98 s on 32 vCPUs (Intel Xeon).", "Our DFT code, r²SCAN single point with band energies (28 atoms, 32 k-points, bands at 4 k-points): 16 s on 4 vCPUs (AMD EPYC).", "Our DFT code, r²SCAN DFPT Γ-point phonons, permittivity and Born charges with their ground state (28 atoms, 24 k-points, further k-points of its own for the field's response): 2.8 min on 16 vCPUs (AMD EPYC).", "pydefect, finite-size charge corrections, 68 runs: 2 to 3 s each on 4 vCPUs, summing to 2.4 min.", "Its runs, timed or not, include those on the perfect crystal, and the semilocal search for the defect's structures."]}}